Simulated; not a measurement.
{"material": "AlN with Zn on 8.33% of the cation sites and Sn on 8.33% of the cation sites, stress-free", "wanted": "its permittivity, stiffness and piezoelectric constants", "series": ["AlN with 4 Zn on cation sites and 4 X on cation sites, in a cell of 48 formula units, stress-free: the element X changes", "AlN with 4 X on cation sites and 4 Sn on cation sites, in a cell of 48 formula units, stress-free: the element X changes", "AlN with n Zn on cation sites and n Sn on cation sites, in a cell of 48 formula units, stress-free: the number n changes"], "method": "Plane-wave PAW DFT in our DFT code, at 0 K, in a neutral periodic cell of 48 formula units, Al40Zn4Sn4N48, with a smooth cutoff centred at 570 eV (510 in HSE06). Structures were searched with the learned potential PET-MAD, and relaxed on the forces of r²SCAN+rVV10. The cations are in one fixed quasi-random arrangement. The cell's a and c are relaxed, and it keeps its hexagonal shape. Values in r²SCAN, PBEsol, LDA and HSE06 are each relaxed again in that functional, on its own lattice. Gaps are between the last filled and the first empty level on four k-points that include Γ, after a search for lower electronic states. Optical permittivities and Born charges are by perturbation theory, on k-points that our DFT code refines. The ions' harmonic response, the stiffness and the Berry phases are by finite differences on the k-point (¼, ¼, ¼), and in HSE06 on those four points.", "definitions": "Permittivities are relative and at fixed strain, stiffnesses are at fixed field, and piezoelectric constants are the proper ones. All are those of one domain, with no part from moving walls, hopping defects or a change of phase. Axis 3 is c, from a cation to the anion that it bonds along c, and the tensors are averaged about it. d33f = e33/C33 and e31f = e31 − e33·C13/C33 are a clamped film's, kt² = e33²/(e33² + ε₀·ε33·C33), and the sound speed is the longitudinal one at open circuit. The effective polar frequency is that at which one vibration with all the Born charges' strength would give the ions' part of the permittivity. The shifts are means along axis 3, for a field or a strain along it, and linearity is tested only there. Coordinations are Hoppe's effective ones.", "known_errors": ["Mean errors of r²SCAN+rVV10 against measurements at room temperature, with marks that were set beforehand: undoped wurtzites' stiffness, 5% on 15 values (mark 10%); undoped wurtzites' piezoelectric constants, 17% on 6 values (mark 20%); undoped wurtzites' static permittivity, 8% on 5 values (mark 15%); AlScN's stiffness, 5% on 14 values (mark 10%) and 8% on 6 changes with doping (mark 50%); AlScN's piezoelectric constants e, 10% on 11 values (mark 20%) and 22% on 2 changes with doping (mark 50%); AlScN's piezoelectric constants d, 13% on 7 values (mark 30%); d33 in wurtzite alloys other than AlScN, 57% on 4 values (mark 30%), which misses; their gain in d33, 37% on 6 changes with doping (mark 50%); AlN alloys' coupling, 36% on 7 values (mark 30%) and 65% on 2 changes with doping (mark 50%), which misses; AlN alloys' sound speed, 6% on 5 values (mark 7%) and 20% on 3 changes with doping (mark 50%); AlN alloys' static permittivity, 19% on 8 values (mark 20%); wurtzites' optical permittivity, 12% on 11 values (mark 10%) and 37% on 5 changes with doping (mark 50%), which misses.", "For AlN and its alloys alone, the sizes were off by these amounts: static permittivity −35 to +15% (9 values); constants e −13 to +24% (14 values); constants d −22 to +28% (9 values); coupling −4 to +94% (7 values); stiffness −16 to +14% (19 values); optical permittivity −6 to −3% (3 values).", "Most alloys' measured values are films' or resonators', and laboratories differ by up to about half, so that error may not all be the method's. Strained films, GaN's piezoelectric constants and hosts other than AlN, GaN and ZnO weren't checked against measurements.", "Against denser k-meshes, in three alloys, the semilocal permittivities, stiffnesses and e33 moved by 0.2% at most, and the shears' e by under 2%.", "In 8 polar cells VASP, along our DFT code's patterns of shifts, differed on average by 12.6% in the ions' part of ε33, 1.2% in e33 and 0.3% in C33.", "In 12 nitride alloys, the standard deviation between two or three quasi-random arrangements was 0 to 8% in e33, 1 to 12% in d33f and 0 to 5% in ε33."], "phases": {"wurtzite": {"static_permittivity_33": {"r²SCAN+rVV10": 10.26, "r²SCAN": 10.3, "PBEsol": 11.01, "LDA": 10.67, "HSE06": 10.14}, "static_permittivity_11": {"r²SCAN+rVV10": 8.44, "r²SCAN": 8.47, "PBEsol": 9.02, "LDA": 8.78, "HSE06": 8.34}, "optical_permittivity_33": {"r²SCAN+rVV10": 4.83, "r²SCAN": 4.81, "PBEsol": 5.31, "LDA": 5.18, "HSE06": 4.65}, "optical_permittivity_11": {"r²SCAN+rVV10": 4.56, "r²SCAN": 4.55, "PBEsol": 4.98, "LDA": 4.87, "HSE06": 4.43}, "e33_C_per_m2": {"r²SCAN+rVV10": 1.57, "r²SCAN": 1.51, "PBEsol": 1.62, "LDA": 1.68, "HSE06": 1.56}, "e31_C_per_m2": {"r²SCAN+rVV10": -0.63, "r²SCAN": -0.6, "PBEsol": -0.66, "LDA": -0.69, "HSE06": -0.62}, "e15_C_per_m2": {"r²SCAN+rVV10": -0.36, "r²SCAN": -0.34, "PBEsol": -0.38, "LDA": -0.4, "HSE06": -0.36}, "d33_pm_per_V": {"r²SCAN+rVV10": 5.9, "r²SCAN": 5.7, "PBEsol": 6.8, "LDA": 6.7, "HSE06": 6.0}, "d31_pm_per_V": {"r²SCAN+rVV10": -2.5, "r²SCAN": -2.4, "PBEsol": -2.9, "LDA": -2.9, "HSE06": -2.5}, "d15_pm_per_V": {"r²SCAN+rVV10": -3.4, "r²SCAN": -3.2, "PBEsol": -3.9, "LDA": -4.0, "HSE06": -3.3}, "d33f_pm_per_V": {"r²SCAN+rVV10": 4.42, "r²SCAN": 4.28, "PBEsol": 4.92, "LDA": 4.87, "HSE06": 4.46}, "e31f_C_per_m2": {"r²SCAN+rVV10": -1.1, "r²SCAN": -1.05, "PBEsol": -1.18, "LDA": -1.23, "HSE06": -1.1}, "thickness_coupling_kt2_percent": {"r²SCAN+rVV10": 7.1, "r²SCAN": 6.6, "PBEsol": 7.6, "LDA": 8.0, "HSE06": 7.2}, "C33_GPa": {"r²SCAN+rVV10": 354, "r²SCAN": 353, "PBEsol": 329, "LDA": 346, "HSE06": 351}, "C11_GPa": {"r²SCAN+rVV10": 373, "r²SCAN": 371, "PBEsol": 347, "LDA": 364, "HSE06": 373}, "C12_GPa": {"r²SCAN+rVV10": 136, "r²SCAN": 133, "PBEsol": 131, "LDA": 139, "HSE06": 135}, "C13_GPa": {"r²SCAN+rVV10": 107, "r²SCAN": 104, "PBEsol": 105, "LDA": 112, "HSE06": 108}, "C44_GPa": {"r²SCAN+rVV10": 107, "r²SCAN": 108, "PBEsol": 97, "LDA": 101, "HSE06": 108}, "sound_speed_along_c_km_per_s": {"r²SCAN+rVV10": 9.8, "r²SCAN": 9.77, "PBEsol": 9.49, "LDA": 9.64, "HSE06": 9.76}, "gap_eV": {"r²SCAN+rVV10": 2.62, "r²SCAN": 2.63, "PBEsol": 2.12, "LDA": 2.26, "HSE06": 3.56}, "lattice_constants_A": {"r²SCAN+rVV10": [3.148, 5.05], "r²SCAN": [3.153, 5.058], "PBEsol": [3.156, 5.06], "LDA": [3.13, 5.019], "HSE06": [3.151, 5.046]}, "what_explains_them_in_r²SCAN+rVV10": {"c_over_a": 1.604, "mean_u": 0.3816, "least_and_most_buckling_of_a_column_A": [0.43, 0.66], "volume_per_cation_site_A3": 21.67, "density_g_per_cm3": 3.971, "by_element": {"Al": {"coordination": 4.0, "bond_A": 1.893, "bader_charge_e": 2.5, "born_charge_11_33_e": [2.56, 2.7], "shift_against_N_pm_per_MV_per_cm": 0.22, "shift_against_N_pm_per_percent_of_strain": 0.9}, "Zn": {"coordination": 4.0, "bond_A": 2.03, "bader_charge_e": 1.09, "born_charge_11_33_e": [1.79, 1.94], "shift_against_N_pm_per_MV_per_cm": 0.25, "shift_against_N_pm_per_percent_of_strain": 0.96}, "Sn": {"coordination": 4.0, "bond_A": 2.042, "bader_charge_e": 2.04, "born_charge_11_33_e": [3.18, 3.57], "shift_against_N_pm_per_MV_per_cm": 0.37, "shift_against_N_pm_per_percent_of_strain": 1.81}, "N": {"coordination": 3.9, "bond_A": 1.911, "bader_charge_e": -2.34, "born_charge_11_33_e": [-2.55, -2.71]}}, "largest_shear_stress_that_the_held_shape_leaves_GPa": 0.2, "effective_polar_frequency_11_33_per_cm": [630, 566], "ions'_part_of_the_permittivity_33": {"linear": 5.43, "between fields of ±1 MV/cm": 5.43}, "with_the_ions_clamped": {"e33_C_per_m2": -0.47, "C33_GPa": 455}, "ions'_part_of_e33_C_per_m2": {"linear": 2.03, "between strains of ±0.5%": 2.03}}}}, "changes": {"from": "AlN, stress-free", "the wurtzite phase's static permittivity along c": {"r²SCAN+rVV10": 1.11, "r²SCAN": 1.13, "PBEsol": 1.22, "LDA": 1.14, "HSE06": 0.99, "methods_agree_on_the_sign": "yes"}, "the wurtzite phase's e33, in C/m²": {"r²SCAN+rVV10": 0.06, "r²SCAN": 0.05, "PBEsol": 0.03, "LDA": 0.04, "HSE06": 0.03, "methods_agree_on_the_sign": "yes"}, "the wurtzite phase's d33 with its plane clamped, in pm/V": {"r²SCAN+rVV10": 0.5, "r²SCAN": 0.47, "PBEsol": 0.44, "LDA": 0.44, "HSE06": 0.44, "methods_agree_on_the_sign": "yes"}, "the wurtzite phase's thickness coupling kt², in %": {"r²SCAN+rVV10": 0.3, "r²SCAN": 0.2, "PBEsol": 0.0, "LDA": 0.1, "HSE06": 0.1, "methods_agree_on_the_sign": "too close to tell"}, "the wurtzite phase's C33, in GPa": {"r²SCAN+rVV10": -30, "r²SCAN": -31, "PBEsol": -25, "LDA": -25, "HSE06": -30, "methods_agree_on_the_sign": "yes"}}, "r²SCAN+rVV10_structure_of_the_wurtzite_phase": {"cell_A": [[9.445, 0.0, 0.0], [0.0, 10.906, 0.0], [0.0, 0.0, 10.099]], "fractional_positions": {"Al": "0.9992 0.9998 0.9968; 0.1662 0.2471 0.9977; 0.0024 0.1617 0.2494; 0.1653 0.4093 0.2475; 0.0001 0.9990 0.5003; 0.1649 0.2445 0.5009; 0.0002 0.1653 0.7490; 0.1633 0.4121 0.7547; 0.0028 0.5019 0.9932; 0.1627 0.7541 0.9929; 0.0013 0.6717 0.2530; 0.1642 0.9242 0.2501; 0.9984 0.5016 0.5082; 0.1606 0.7582 0.5055; 0.0007 0.6681 0.7498; 0.1658 0.9196 0.7502; 0.3333 0.0003 0.9955; 0.5012 0.2477 0.9983; 0.3323 0.1662 0.2490; 0.4992 0.4055 0.2451; 0.5015 0.2427 0.5005; 0.3343 0.1648 0.7494; 0.3328 0.4957 0.9950; 0.4993 0.7544 0.9877; 0.4999 0.9281 0.2527; 0.5018 0.7594 0.5113; 0.4995 0.9204 0.7508; 0.8323 0.2461 0.9912; 0.6653 0.1601 0.2506; 0.6678 0.9986 0.4997; 0.8334 0.2442 0.5062; 0.6649 0.1650 0.7493; 0.8342 0.4158 0.7525; 0.6641 0.4991 0.9885; 0.8368 0.7530 0.9912; 0.8360 0.9229 0.2514; 0.6692 0.4981 0.5132; 0.8372 0.7532 0.5079; 0.6683 0.6688 0.7509; 0.8344 0.9185 0.7498", "Zn": "0.3320 0.0019 0.5027; 0.5035 0.4088 0.7569; 0.3314 0.6723 0.7580; 0.6673 0.0000 0.9988", "Sn": "0.3279 0.6695 0.2375; 0.3340 0.4958 0.5077; 0.8375 0.4115 0.2491; 0.6695 0.6737 0.2525", "N": "0.9994 0.0017 0.1872; 0.1633 0.2480 0.1877; 0.9979 0.1659 0.4384; 0.1523 0.4121 0.4354; 0.9993 0.0023 0.6881; 0.1651 0.2489 0.6896; 0.0005 0.1662 0.9379; 0.1649 0.4140 0.9428; 0.0113 0.5077 0.1856; 0.1519 0.7603 0.1844; 0.9986 0.6644 0.4407; 0.1555 0.9139 0.4336; 0.0007 0.4994 0.6942; 0.1553 0.7570 0.6890; 0.0007 0.6656 0.9381; 0.1651 0.9185 0.9404; 0.3316 0.0015 0.1887; 0.5022 0.2438 0.1897; 0.3320 0.1803 0.4332; 0.5147 0.4127 0.4349; 0.3312 0.0000 0.7014; 0.4998 0.2379 0.6841; 0.3327 0.1683 0.9410; 0.4988 0.4151 0.9564; 0.3324 0.4866 0.1923; 0.5014 0.7655 0.1800; 0.3335 0.6777 0.4450; 0.5095 0.9128 0.4365; 0.3241 0.4953 0.7043; 0.5096 0.7553 0.6933; 0.3305 0.6650 0.9657; 0.4908 0.9145 0.9360; 0.6692 0.9984 0.2011; 0.8340 0.2370 0.1837; 0.6701 0.1663 0.4393; 0.8339 0.4151 0.4524; 0.6693 0.9999 0.6885; 0.8343 0.2503 0.6923; 0.6661 0.1764 0.9343; 0.8357 0.4171 0.9444; 0.6578 0.4969 0.1823; 0.8455 0.7569 0.1844; 0.6674 0.6652 0.4546; 0.8350 0.9145 0.4408; 0.6772 0.5047 0.6949; 0.8349 0.7506 0.6928; 0.6680 0.6675 0.9427; 0.8442 0.9129 0.9347"}}, "run_times": ["one phase's search with PET-MAD, and its r²SCAN+rVV10 relaxations in our DFT code, 2 runs (96 atoms): 104 to 215 s each on 8 vCPUs (Intel Xeon).", "r²SCAN+rVV10 relaxations and responses to fields and strains, for 1 phase, in our DFT code (96 atoms): 1,004 s on 16 vCPUs (Intel Xeon).", "the phases relaxed again in r²SCAN, in our DFT code, with steps from PET-MAD (96 atoms): 40 s on 8 vCPUs (Intel Xeon).", "r²SCAN relaxations and responses to fields and strains, for 1 phase, in our DFT code (96 atoms): 411 s on 16 vCPUs (AMD EPYC).", "the phases relaxed again in PBEsol, in our DFT code, with steps from PET-MAD (96 atoms): 31 s on 8 vCPUs (Intel Xeon).", "PBEsol relaxations and responses to fields and strains, for 1 phase, in our DFT code (96 atoms): 378 s on 16 vCPUs (AMD EPYC).", "the phases relaxed again in LDA, in our DFT code, with steps from PET-MAD (96 atoms): 109 s on 8 vCPUs (Intel Xeon).", "LDA relaxations and responses to fields and strains, for 1 phase, in our DFT code (96 atoms): 566 s on 16 vCPUs (Intel Xeon Platinum 8259CL).", "HSE06 relaxations and responses to fields and strains, for 1 phase, in our DFT code (96 atoms): 6,471 s on 16 vCPUs (Intel Xeon)."]}